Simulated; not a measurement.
{"material": "HfMo₂ on ZnO(0001)", "family": "contacts to zinc oxide and gallium oxide", "design": {"semiconductor": "ZnO", "face": "(0001)", "contact": "HfMo2"}, "name": "HfMo₂ on ZnO(0001)", "semiconductor": "ZnO", "semiconductor_face": "(0001)", "contact": "HfMo2", "contact_structure": "relaxed from COD 1522747", "contact_space_group": "Fd-3m", "spin": "none, so any magnetic order is left out", "terminating_element": null, "segregated_element": null, "method": "Periodic cells of alternating semiconductor and contact, each with two interfaces and its own orientation of the contact, which takes the strain. The learned potential PET-MAD chose each cell's endings and arrangement. Our DFT code then relaxed all but the semiconductor's middle in r²SCAN (PAW, 480 eV). A barrier joins r²SCAN's Fermi level to the bulk's HSE06 band edges through the electrostatic potential in that middle, with spin–orbit coupling in the valence edge. It is the named face's, and the interface energy is the mean of that face's and the opposite one's. The interface energy is against the bulk semiconductor and the strained contact, whose strain energy is the learned potential's, at the chemical potentials given, which are in the middle of any range that is left free, and against the pure element for any added atoms. That with no reservoir has each cell at the potentials that favour it least, of those that the two crystals allow. A relaxation has settled once its forces are under 0.12 eV/Å and the next step promises under 0.03 eV, or once they are under 0.35 eV/Å and two steps have gained under 0.03 eV.", "check_against_measurements": {"summary": "This method failed its comparison with measurements on such contacts. Against published electron barriers of 28 contacts on ZnO and β-Ga₂O₃, it was 0.57 eV off (root mean square), and 0.28 eV too low on average. The difference between two contacts was 0.75 eV off, which is worse than the 0.25 eV of predicting none, as it makes barriers vary with the metal far more than measured ones do. Compounds and interface energies are unchecked. That comparison came before the search was made to favour stoichiometric faces, and a rerun of most of its cases was still worse than predicting none. The calculated gaps of ZnO and β-Ga₂O₃ are only 2.50 and 4.19 eV, against a measured 3.35 (as quoted in Allen's thesis, University of Canterbury, 2008) and 4.88 (as quoted by Mock et al., Physical Review B 96, 245205, 2017), so hole barriers are probably too low. So these values are this method's, and aren't known to be a real contact's.", "properties": {}}, "notes": ["on this polar face the barrier is rough, as the potential's slope in the semiconductor's middle is followed in a straight line to the face", "every interface is clean and at 0 K; the search lets the outer 3 to 4 Å of each crystal mix, which for a reactive metal can take up most or all of the contact, as that may be only 11 Å thick", "the search is short and can miss the lowest arrangement, and the barriers have no image lowering or band bending", "the k-mesh is shifted to leave out the zone's centre, so states at a band's very edge aren't sampled; a negative barrier means that the Fermi level lies in the band, and its size is rough", "VASP supplied the band edges' small steps from the k-mesh to the true extrema, and the spin–orbit shift", "in choosing the cells, any more or less O than a stoichiometric face has was priced at whichever end of the semiconductor's range of chemical potentials favours it least", "the search could add or remove outer atoms, so the element that meets the contact needn't be the one that usually ends this face"], "caution": "Some of these results are doubtful; see the notes after them.", "electron_barrier_eV": -0.04, "hole_barrier_eV": 2.54, "hse06_band_gap_eV": 2.5, "interface_energy_J_per_m2": -4.0, "interface_energy_with_no_reservoir_J_per_m2": -2.15, "values_are": "means over the cells", "cells_without_a_result": 0, "barrier_standard_error_eV": 0.27, "barrier_standard_error_is": "from the 0.27 eV by which such a contact's cells usually scatter", "chemical_potentials_against_the_elements_eV": {"Zn": -1.64, "O": -1.64, "Hf": -0.25, "Mo": -0.13}, "cells": [{"contact_face": "(111)", "contact_strains_percent": [5.1, 5.1], "area_angstrom2": 27.3, "formula": "Hf12Mo13O27Zn24", "electron_barrier_eV": -0.04, "hole_barrier_eV": 2.54, "interface_energy_J_per_m2": -4.0, "rough_electron_barrier_at_the_opposite_face_eV": -0.38, "depth_of_the_deepest_atom_whose_bonding_differs_from_the_bulks_angstrom": 5.2, "k_mesh": [6, 6, 1], "largest_force_eV_per_angstrom": 0.107, "relaxation_settled": true, "thickest_mixed_layer_angstrom": 1.4, "contact_atoms": 25, "contact_atoms_over_3.6_angstrom_from_the_semiconductors": 14, "structure_from_the_learned_potential": {"lattice_angstrom": [[0.0, 5.61, 0.0], [-4.858, -2.805, 0.0], [1.452, 3.445, 40.738]], "species": ["Mo", "Mo", "Mo", "Hf", "Mo", "Hf", "O", "O", "O", "Hf", "Hf", "Zn", "Zn", "Zn", "O", "O", "O", "Zn", "Zn", "Zn", "O", "O", "O", "Zn", "Zn", "Zn", "O", "O", "O", "Zn", "Zn", "Zn", "O", "O", "O", "Zn", "Zn", "Zn", "O", "O", "O", "Zn", "Zn", "Zn", "O", "O", "O", "Zn", "Zn", "Zn", "Zn", "Zn", "Zn", "O", "O", "O", "Hf", "Hf", "O", "O", "O", "Hf", "Mo", "Hf", "Mo", "Mo", "Mo", "Hf", "Mo", "Hf", "Mo", "Mo", "Mo", "Hf", "Mo", "Hf"], "cartesian_positions_angstrom": [[-3.403, 0.434, -16.86], [-3.412, 3.236, -16.838], [-0.968, 4.63, -16.786], [-0.953, 1.793, -15.331], [-4.396, 1.644, -14.762], [-2.64, -0.782, -14.295], [-4.56, -0.259, -13.621], [-1.738, 1.018, -13.424], [-3.23, 3.116, -13.145], [-1.336, 2.933, -12.37], [-0.19, 0.19, -12.321], [-3.27, 2.143, -10.122], [-1.372, 4.538, -10.096], [-0.218, 1.784, -10.068], [-3.236, 1.878, -8.158], [-1.605, 4.67, -8.161], [-0.01, 1.868, -8.136], [-3.232, 0.003, -7.55], [-1.629, 2.806, -7.479], [-4.851, 2.8, -7.48], [-3.238, 0.0, -5.576], [-0.0, -0.0, -5.534], [-1.62, 2.806, -5.533], [0.009, 1.875, -4.896], [-1.629, 4.68, -4.894], [-3.24, 1.858, -4.893], [0.0, 1.87, -2.929], [-1.619, 4.675, -2.929], [-3.239, 1.87, -2.929], [-3.239, 0.0, -2.296], [0.0, 0.0, -2.296], [-1.619, 2.805, -2.296], [-3.239, 0.0, -0.316], [0.0, 0.0, -0.316], [-1.619, 2.805, -0.316], [0.0, 1.87, 0.316], [-1.619, 4.675, 0.316], [-3.239, 1.87, 0.316], [0.0, 1.87, 2.296], [-1.619, 4.675, 2.296], [-3.239, 1.87, 2.296], [-3.239, 0.0, 2.929], [0.0, 0.0, 2.929], [-1.619, 2.805, 2.929], [-3.232, 0.003, 4.93], [-0.004, -0.011, 4.931], [-1.636, 2.806, 4.936], [-0.004, 1.869, 5.465], [-1.624, 4.675, 5.67], [-3.25, 1.863, 5.655], [-2.227, 3.122, 7.718], [-2.691, 0.322, 7.738], [-4.855, 2.105, 7.735], [-1.388, 2.934, 9.638], [-0.263, 0.076, 9.628], [-3.21, -0.249, 9.679], [-4.852, -0.976, 10.584], [-1.638, 4.61, 10.729], [-3.27, -1.692, 11.898], [-0.36, 3.472, 12.089], [-1.1, 0.639, 12.061], [-4.295, 2.508, 13.153], [-2.66, -0.151, 13.581], [-1.022, 2.515, 13.982], [-1.118, -0.317, 15.541], [-3.535, 1.082, 15.556], [-3.549, -1.72, 15.576], [-1.124, 2.484, 17.158], [-4.358, 2.493, 17.64], [-2.744, -0.319, 18.147], [-0.318, 3.89, 19.727], [-0.319, 1.085, 19.738], [-2.744, 2.486, 19.728], [-2.749, -0.32, 21.297], [-1.135, 2.491, 21.826], [-4.368, 2.487, 22.283]]}, "structure_relaxed_in_r2scan": {"lattice_angstrom": [[0.0, 5.61, 0.0], [-4.858, -2.805, 0.0], [1.615, 3.851, 40.698]], "species": ["Mo", "Mo", "Mo", "Hf", "Mo", "Hf", "O", "O", "O", "Hf", "Hf", "Zn", "Zn", "Zn", "O", "O", "O", "Zn", "Zn", "Zn", "O", "O", "O", "Zn", "Zn", "Zn", "O", "O", "O", "Zn", "Zn", "Zn", "O", "O", "O", "Zn", "Zn", "Zn", "O", "O", "O", "Zn", "Zn", "Zn", "O", "O", "O", "Zn", "Zn", "Zn", "Zn", "Zn", "Zn", "O", "O", "O", "Hf", "Hf", "O", "O", "O", "Hf", "Mo", "Hf", "Mo", "Mo", "Mo", "Hf", "Mo", "Hf", "Mo", "Mo", "Mo", "Hf", "Mo", "Hf"], "cartesian_positions_angstrom": [[-3.519, 0.294, -16.794], [-3.519, 3.123, -16.811], [-1.111, 4.527, -16.744], [-1.035, 1.695, -15.262], [-4.414, 1.546, -14.822], [-2.652, -0.841, -14.184], [-4.57, -0.56, -13.355], [-1.759, 0.86, -13.349], [-3.156, 2.859, -13.358], [-1.399, 2.805, -12.307], [-0.069, 0.163, -12.385], [-3.2, 2.34, -10.088], [-1.201, 4.484, -10.116], [-0.421, 1.66, -10.019], [-3.243, 1.898, -8.166], [-1.597, 4.667, -8.19], [-0.024, 1.848, -8.122], [-3.234, 0.003, -7.602], [-1.628, 2.818, -7.469], [-4.861, 2.789, -7.455], [-3.239, -0.0, -5.604], [-0.003, -0.004, -5.51], [-1.623, 2.807, -5.52], [0.014, 1.88, -4.902], [-1.641, 4.683, -4.894], [-3.238, 1.848, -4.897], [0.0, 1.87, -2.929], [-1.619, 4.675, -2.929], [-3.239, 1.87, -2.929], [-3.239, 0.0, -2.296], [0.0, 0.0, -2.296], [-1.619, 2.805, -2.296], [-3.239, 0.0, -0.316], [0.0, 0.0, -0.316], [-1.619, 2.805, -0.316], [0.0, 1.87, 0.316], [-1.619, 4.675, 0.316], [-3.239, 1.87, 0.316], [0.0, 1.87, 2.296], [-1.619, 4.675, 2.296], [-3.239, 1.87, 2.296], [-3.239, 0.0, 2.929], [0.0, 0.0, 2.929], [-1.619, 2.805, 2.929], [-3.251, -0.024, 4.925], [0.022, -0.005, 4.9], [-1.641, 2.805, 4.895], [-0.001, 1.856, 5.627], [-1.631, 4.672, 5.628], [-3.233, 1.864, 5.594], [-1.2, 3.088, 7.614], [-3.422, 0.986, 7.962], [-5.602, 3.14, 7.636], [-1.417, 3.207, 9.622], [-0.49, 0.397, 9.61], [-3.382, 0.002, 9.702], [-4.998, -0.734, 10.695], [-1.778, 4.843, 10.719], [-3.397, -1.42, 11.911], [-0.565, 3.675, 12.131], [-1.208, 0.786, 12.072], [-4.385, 2.801, 13.23], [-2.694, 0.114, 13.685], [-1.057, 2.884, 14.116], [-1.126, -0.024, 15.619], [-3.544, 1.378, 15.6], [-3.572, -1.442, 15.632], [-1.127, 2.757, 17.218], [-4.363, 2.765, 17.704], [-2.749, -0.05, 18.189], [-0.311, 4.163, 19.769], [-0.314, 1.36, 19.77], [-2.746, 2.759, 19.761], [-2.729, -0.041, 21.339], [-1.111, 2.76, 21.834], [-4.353, 2.759, 22.316]]}}], "notes_on_the_results": {"notes": ["in cell 1 one or more of the contact's atoms have at least four O neighbours, as in their oxide, which the mixed layer's thickness can miss; the barrier is that of this reacted interface", "in cell 1 the two interfaces together hold much more O than the semiconductor's formula gives, as the search could add and remove atoms; a real contact with less O to draw on could have another barrier", "at electron barriers under 0.37 eV the Fermi level is inside r²SCAN's own conduction band, whose electrons may hold the barrier up", "a negative interface energy may mean that the two crystals gain by reacting, or may come from where a free chemical potential was put in its range. The barrier is that of the arrangements found, and another search could give a different one", "the search could add or remove atoms at the chemical potentials given, as if from a reservoir, and the interface energy includes what that gained; had the two crystals been their only source, with pure elements left over, the same cells would give −2.15 J/m², or less if those elements reacted in turn"]}, "run_times": ["structure search with the learned potential PET-MAD (76 atoms): 309 s on 16 vCPUs (AMD EPYC).", "r²SCAN relaxation in our DFT code (76 atoms): 451 s on 16 vCPUs (AMD EPYC).", "r²SCAN single point in our DFT code (76 atoms): 240 s on 16 vCPUs (AMD EPYC)."]}